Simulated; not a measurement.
{"formula": "Ca2YCu", "space_group": "P4mm", "property": "orbital make-up of the electronic states", "method": {"name": "r²SCAN, with Löwdin's projections of the states", "program": "our DFT code", "known_error": "In our tests on 61 crystals, our DFT code and VASP agreed within 0.05 eV on a centre and 1 point on a share nine times in ten, but another choice of orbitals often changes a share by 10 to 60% of itself, and typically moves a centre by 0.1 eV, or by 0.3 for an early metal's d and 0.7 for a metal's p."}, "notes": ["Our DFT code projects the states on free atoms' orbitals, made orthogonal by Löwdin's method, and our own script averages over energy, so counts and shares are approximate.", "A shell's centre is the mean energy of the middle 80% of its filled states, over all its element's atoms, and its marks are the means around their 10% and 90% points. Its count includes its share of the bonds, so a formally empty shell has one too.", "Energies are from the Fermi level, and states are counted down to −12 eV, or −17 for Y 4d. A shell may have gaps between its marks, so its centre is a mean and needn't be a level. Weight in a distant band can pull a mark far out, and the centre too.", "Densities of states are of both spins, and are converged to about 5%, except beside narrow peaks and in dips. Those at the Fermi level are averaged over about 0.1 eV, so beside a steep edge they take in its tail.", "The rest of the states lies in shells that aren't named, such as most elements' outer s, or in no orbital, as between the atoms. Most metals' empty p shells aren't projected on, so their neighbours' counts and shares take in part of that weight.", "The empty d shell of Ca is projected on for the shares, and not for the counts.", "The d shells of Ca and Y are wide enough to take in part of the neighbours' states, so their weight in the filled states and at the Fermi level can be too high.", "The remaining notes are on the crystal's structure and ground state.", "r²SCAN can give a metal moments that are too large, or that the real one lacks, and can choose the wrong order."], "caution": "The crystal's structure or ground state is in some doubt; see the notes after the results.", "structure": {"cell": {"a": 3.587, "c": 9.479}, "sites": [["Ca", "1a", 0, 0, 0], ["Ca", "1b", 0.5, 0.5, 0.3371], ["Y", "1a", 0, 0, 0.646], ["Cu", "1b", 0.5, 0.5, 0.7984]], "relaxed_in": "r²SCAN", "starting_structure": "a calculated one from the Alexandria database"}, "values": {"filled_shells": {"Y 4d": {"electrons_per_atom": 2.4, "centre_eV": -1.33, "lower_mark_eV": -3.3, "upper_mark_eV": -0.2}, "Cu 3d": {"electrons_per_atom": 9.7, "centre_eV": -3.02, "lower_mark_eV": -3.3, "upper_mark_eV": -2.7}}, "states_at_the_fermi_level_per_eV_per_atom": 0.66, "mean_states_per_eV_per_atom_in_ranges_from_the_fermi_level": {"−1.5 to 0 eV": 0.71, "−0.3 to 0 eV": 1.02, "0 to 0.3 eV": 0.54, "0 to 1.5 eV": 0.98}, "shares_at_the_fermi_level_percent": {"Y 4d": 39, "Ca 3d": 30, "Cu 3d": 3, "the rest": 28}, "states_at_the_fermi_level_per_eV_per_atom_of_its_element": {"Ca 3d": 0.39, "Y 4d": 1.02, "Cu 3d": 0.086}}, "ground_state": {"method": "r²SCAN", "program": "our DFT code", "energy_above_hull_meV_per_atom": 87, "magnetic_order": "ferromagnetic", "kind_of_order_is_decided_in_this_method": false}, "notes_on_the_results": {"notes": ["Within 1.5 eV of the Fermi level the density of states, per eV and atom and averaged over about 0.1 eV, is highest (1.39) at +0.65 eV. Within 1.5 eV of the Fermi level it is lowest (0.37) at the lower end of that range.", "The remaining notes are on the crystal's structure and ground state.", "The magnetic order is undecided, since no order with opposed spins was tried."]}, "run_times": {"this_property": ["Our DFT code, r²SCAN single point with density of states, 2 runs (4 atoms, 400 k-points, 2,268-point k-mesh for the density of states, spin-polarised): 98 s to 2.2 min each on 4 vCPUs.", "Our DFT code, r²SCAN single point with density of states, 2 runs (4 atoms, 1,350 k-points, 2,268-point k-mesh for the density of states, spin-polarised): 40 to 46 s each on 16 vCPUs (AMD EPYC).", "Together these used 38 vCPU-minutes.", "Of these, the runs added for the analysis of the shells (methods run: r²SCAN) used 17 vCPU-minutes.", "Of these, the runs added for the analysis of the Fermi level (methods run: r²SCAN) used 21 vCPU-minutes.", "A calculation may also rest on runs that weren't added for it."]}}